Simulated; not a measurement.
{"formula": "KLi3Mn4F12", "space_group": "Im-3", "property": "a calculation that gave no result", "of": {"calculation": "magnetocrystalline anisotropy", "settings": {"functional": "r2SCAN", "self-consistent": false}}, "method": {"name": "magnetocrystalline anisotropy, for the crystal as relaxed in r²SCAN+U (U = 1.7 eV on Mn)", "program": "dft"}, "notes": ["The remaining notes are on the crystal's structure and ground state.", "In our tests on five chlorides and bromides, the gap in r²SCAN with a U was up to 1.5 eV too narrow. We have tested no fluoride, whose gap may be several eV too narrow.", "r²SCAN+U can choose the wrong magnetic order, or give one to a crystal that really has none."], "structure": {"cell": {"a": 7.838}, "sites": [["K", "2a", 0, 0, 0], ["Li", "6b", 0, 0.5, 0.5], ["Mn", "8c", 0.25, 0.25, 0.25], ["F", "24g", 0, 0.1715, 0.3165]], "relaxed_in": "r²SCAN+U (U = 1.7 eV on Mn)", "starting_structure": "a calculated one from the Alexandria database"}, "ground_state": {"method": "r²SCAN+U", "program": "dft", "energy_above_hull_meV_per_atom": 39, "magnetic_order": "antiferromagnetic"}, "notes_on_the_results": {"notes": ["It gave no orbital moments. Spin–orbit coupling is added to the collinear state by second variation. In r²SCAN the spin moments within atomic spheres are Mn ±4.23 μB. This calculation leaves out the U, so its moments and gap differ from the ground state's. Without spin–orbit coupling, and on a rough k-mesh, the gap is about 3.6 eV. The crystal and its order are cubic, so to second order in the coupling no direction is favoured. The fourth-order constant that is left isn't calculated. Orbital moments within atomic spheres are all under 0.002 μB. The finest k-mesh has 27 points, with 257 empty bands and a smearing of 0.05 eV."]}, "run_times": {"this_calculation": ["r²SCAN single point with force-theorem magnetic anisotropy (40 atoms, 3×3×3 k-mesh, spin-polarised): 30 s on 16 vCPUs (Intel Xeon)."]}}